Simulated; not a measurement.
{"formula": "BiGaTeO6", "space_group": "P312", "property": "point defect", "of": {"defect": "Ga on Bi's site"}, "method": {"name": "DD-RSH-CAM supercell at one k-point, with the atoms held where r²SCAN left them after a search in PBEsol, and corrected for its size", "program": "VASP 6.6.1, with our DFT code for the band gap and the permittivities, and pydefect 0.10.1 for the correction", "known_error": "This sort of defect wasn't checked systematically, but donors' levels deeper than 0.1 eV were 0.4 eV from measured ones on average, and anion vacancies' 0.2 eV."}, "notes": ["Charges from 0 to −2 were calculated, in a supercell of 72 atoms whose images lie 10.0 Å apart. There, at one mean-value k-point, away from Γ, VASP relaxed eight defect structures with PBEsol, and then, with r²SCAN, the best at each charge that the defect held. A relaxation stops, often at its first step in the second functional, once it is predicted to gain under 4 meV more in the first or 8 meV in the second, and that gain is counted. One that runs out of steps may have up to 50 meV left. The size correction (after Kumagai and Oba) uses a static permittivity of 22 to 29 by axis.", "Only the nearest neighbours are listed, so longer bonds may be left out.", "In our tests on nine oxides of Zn, Cd or main-group metals, DD-RSH-CAM's gap was always wider than the measured one, by 0.7 eV on average. So this gap may be too wide, and levels may lie nearer one edge or both than is given.", "The remaining notes are on the crystal's structure and ground state.", "With spin–orbit coupling a gap in r²SCAN is usually too narrow, so it needn't be nearer the real one than the gap without."], "caution": "Some of these results are doubtful; see the notes after them.", "structure": {"cell": {"a": 5.163, "c": 5.01}, "sites": [["Bi", "1a", 0, 0, 0], ["Ga", "1d", "1/3", "2/3", 0.5], ["Te", "1f", "2/3", "1/3", 0.5], ["O", "6l", 0.3741, 0.0073, 0.2854]], "relaxed_in": "r²SCAN", "starting_structure": "a calculated one from the Open Quantum Materials Database"}, "values": {"host_band_gap_eV": 4.43, "stable_charges": null, "transition_levels": [{"charges": "0/-1", "above_valence_band_eV": null, "below_conduction_band_eV": null}, {"charges": "-1/-2", "above_valence_band_eV": null, "below_conduction_band_eV": null}]}, "ground_state": {"method": "r²SCAN", "program": "our DFT code", "energy_above_hull_meV_per_atom": 0, "magnetic_order": "none"}, "notes_on_the_results": {"notes": ["VASP then ran DD-RSH-CAM on three of the defect's structures and on the perfect cell, with the atoms held. Those are the states that were stable in r²SCAN or might become so, and the hybrid hasn't tested any other charge. The valence-band top is the perfect cell's highest level, moved by r²SCAN's step from its k-point to the true top, and the gap of 4.4 eV is DD-RSH-CAM's by our DFT code. These values leave out spin–orbit coupling, which narrows the ground state's gap by 0.53 eV. DD-RSH-CAM's share of exact exchange falls from 100% at short range to 22% at long range, which is the inverse of the crystal's electronic permittivity, and is half way between at 0.3 Å.", "The study in r²SCAN has these doubts. A separate search, for the crystal's doping limits, found this defect lower, with a formation energy at the valence-band top of 8.14 eV at a charge of −2 and 11.43 eV at −3. So which charges are stable isn't settled, nor is any level or energy that this undercuts. The hybrid ran only on its structures, so a level beside a charge of −1, −2 and −3 isn't settled here either.", "As the Fermi level rises through the gap, the defect's charge seems to go from 0 to −1, then −2. (0/−1) isn't settled, and came out 3.23 eV above the valence-band top and 1.20 eV below the conduction-band bottom. (−1/−2) isn't settled, and came out 3.56 eV above the valence-band top and 0.87 eV below the conduction-band bottom. No positive state was found to be stable in the gap.", "Counting from the valence-band top, the study from r²SCAN's energies, in HSE06's gap of 3.6 eV, has (0/−1) at 2.74 eV; (−1/−2) at 3.04 eV. That puts (0/−1) 0.85 eV and (−1/−2) 0.54 eV below HSE06's conduction-band bottom. Not all of that study's levels are settled.", "At a charge of −2, it has 6 O at 2.43 to 2.46 Å, where Bi had 6 O at 2.39 Å. At a charge of −1, with one unpaired electron and 52% of the atoms' spin on one Ga, it has 6 O at 2.32 to 2.36 Å, where Bi had 6 O at 2.39 Å. At a charge of 0, it has 6 O at 2.18 to 2.23 Å, where Bi had 6 O at 2.39 Å.", "No run was made at a positive charge, since the search stops where PBEsol shows no level of the defect's own for more holes, so such a state isn't ruled out.", "The remaining notes are on the crystal's structure and ground state.", "Without spin–orbit coupling, a wide gap in r²SCAN of an oxide of Bi is typically within about 10% of the measured edge of absorption."]}, "run_times": {"this_property": ["Our DFT code, r²SCAN DFPT permittivity and Born charges with their ground state (9 atoms, 96 k-points, further k-points of its own for the field's response): 29 s on 4 vCPUs (AMD EPYC).", "Our DFT code, RPA@r²SCAN dielectric matrix at one q-point with its ground state (9 atoms, 2×2×2 k-mesh, 1,038 empty bands, 150 eV screening cutoff): 14 s on 16 vCPUs (AMD EPYC).", "Our DFT code, DD-RSH-CAM single point (9 atoms, 96 k-points): 28 s on 16 vCPUs (AMD EPYC).", "Our DFT code, DD-RSH-CAM's screened stand-in single point with band energies (9 atoms, 96 k-points, bands at 3 k-points): 50 s on 16 vCPUs (AMD EPYC).", "Our DFT code, r²SCAN single point (9 atoms, 96 k-points): 7 s on 4 vCPUs (AMD EPYC).", "Our DFT code, HSE06 single point with band energies (9 atoms, 96 k-points, bands at 3 k-points): 39 s on 16 vCPUs (AMD EPYC).", "Our DFT code, r²SCAN single point with band energies (9 atoms, 6×6×6 k-mesh, bands at 4 k-points): 10 s on 4 vCPUs (AMD EPYC).", "Our DFT code, r²SCAN DFPT Γ-point phonons, permittivity and Born charges with their ground state (9 atoms, 96 k-points, further k-points of its own for the field's response): 17 s on 16 vCPUs (AMD EPYC).", "pydefect, finite-size charge corrections, 9 runs: 2 to 3 s each on 4 vCPUs (AMD EPYC), summing to 24 s.", "Its runs, timed or not, include those on the perfect crystal, and the semilocal search for the defect's structures."]}}